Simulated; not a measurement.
{"formula": "LiBiP2O7", "space_group": "P2_1", "property": "electric field gradients and quadrupole couplings", "method": {"name": "r²SCAN", "program": "dft", "known_error": "In our tests on 74 crystals, 83 quadrupole couplings of various elements lay typically 10% from the measured ones, and within 25% four times in five, though small ones can be far off."}, "notes": ["The gradients are for atoms at rest. Vzz is the tensor's principal value of largest size. A coupling is the size of eQVzz/h, for the isotope's tabulated quadrupole moment Q (Stone, IAEA, INDC(NDS)-0833, 2021, and for Bi arXiv:2503.19488). A site's number counts its element's sites in the structure's order. The gradients are calculated with harder PAW data than usual, which can change the gradients at elements other than Bi by about a tenth.", "Spin–orbit coupling is left out, which can move the gradients at and beside Bi. In our tests it moved some heavy elements' by next to nothing, and Bi's in Bi₂Se₃ by over half.", "The remaining notes are on the crystal's structure and ground state.", "With spin–orbit coupling a gap in r²SCAN is usually too narrow, so it needn't be nearer the real one than the gap without."], "caution": "The crystal's structure or ground state is in some doubt; see the notes after the results.", "structure": {"cell": {"a": 4.757, "b": 8.958, "c": 7.346, "beta": 111.1}, "sites": [["Li", "2a", 0.1932, 0, 0.1515], ["Bi", "2a", 0.2376, 0.3482, 0.2507], ["P", "2a", 0.1323, 0.0591, 0.5639], ["P", "2a", 0.4242, 0.673, 0.063], ["O", "2a", 0.1769, 0.5641, 0.4221], ["O", "2a", 0.1434, 0.1005, 0.3678], ["O", "2a", 0.2373, 0.5293, 0.036], ["O", "2a", 0.2321, 0.8124, 0.0362], ["O", "2a", 0.2684, 0.9042, 0.6342], ["O", "2a", 0.3904, 0.1686, 0.0684], ["O", "2a", 0.3456, 0.1812, 0.7145]], "relaxed_in": "r²SCAN", "starting_structure": "a calculated one from the Materials Project"}, "values": {"sites": {"Li": {"Vzz_1e21_V_per_m2": -0.113, "asymmetry": 0.75, "isotope": "7Li", "quadrupole_coupling_size_MHz": 0.109, "highest_NQR_line_MHz": 0.059}, "Bi": {"Vzz_1e21_V_per_m2": -19.8, "asymmetry": 0.51, "Vzz_axis": "at 40° to its shortest bond (to O)", "isotope": "209Bi", "quadrupole_coupling_size_MHz": 202, "highest_NQR_line_MHz": 32.9}, "P1": {"Vzz_1e21_V_per_m2": 6.31, "asymmetry": 0.54}, "P2": {"Vzz_1e21_V_per_m2": 5.16, "asymmetry": 0.25}, "O1": {"Vzz_1e21_V_per_m2": 7.71, "asymmetry": 0.33, "isotope": "17O", "quadrupole_coupling_size_MHz": 4.77, "highest_NQR_line_MHz": 1.4}, "O2": {"Vzz_1e21_V_per_m2": 8.58, "asymmetry": 0.41, "isotope": "17O", "quadrupole_coupling_size_MHz": 5.31, "highest_NQR_line_MHz": 1.54}, "O3": {"Vzz_1e21_V_per_m2": 10.1, "asymmetry": 0.45, "isotope": "17O", "quadrupole_coupling_size_MHz": 6.25, "highest_NQR_line_MHz": 1.81}, "O4": {"Vzz_1e21_V_per_m2": 8.93, "asymmetry": 0.53, "isotope": "17O", "quadrupole_coupling_size_MHz": 5.53, "highest_NQR_line_MHz": 1.58}, "O5": {"Vzz_1e21_V_per_m2": 8.25, "asymmetry": 0.53, "isotope": "17O", "quadrupole_coupling_size_MHz": 5.11, "highest_NQR_line_MHz": 1.46}, "O6": {"Vzz_1e21_V_per_m2": 9.32, "asymmetry": 0.34, "isotope": "17O", "quadrupole_coupling_size_MHz": 5.77, "highest_NQR_line_MHz": 1.69}, "O7": {"Vzz_1e21_V_per_m2": 13.6, "asymmetry": 0.49, "isotope": "17O", "quadrupole_coupling_size_MHz": 8.39, "highest_NQR_line_MHz": 2.41}}}, "ground_state": {"method": "r²SCAN", "program": "dft", "energy_above_hull_meV_per_atom": 24, "magnetic_order": "none"}, "notes_on_the_results": {"notes": ["By Löwdin's projections, Bi's p orbital along the axis of Vzz holds 0.50 electrons, and the two across it 0.44 each on average. These counts move charge from anions to cations, so they compare only between sites with like neighbours, and to about 0.03 electron. In our tests an imbalance of under 0.2 electron followed the gradient poorly.", "The remaining notes are on the crystal's structure and ground state.", "The crystal's relaxation moved far from the starting structure.", "The crystal lies 24 meV per atom above another structure of this formula, one from the Materials Project in space group P2_1/c.", "Without spin–orbit coupling, a wide gap in r²SCAN of an oxide of Bi is typically within about 10% of the measured edge of absorption."]}, "run_times": {"this_property": ["r²SCAN single point with electric field gradients (22 atoms, 144 k-points, 800 eV cutoff): 75 s on 16 vCPUs (Intel Xeon).", "r²SCAN single point (22 atoms, 144 k-points): 25 s on 16 vCPUs (Intel Xeon).", "Together these used 27 vCPU-minutes."]}}